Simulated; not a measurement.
{"formula": "Sr3Fe2PtO9", "space_group": "P-3m1", "property": "Bader charges", "method": {"name": "r²SCAN+U (U = 2.5 eV on Fe), with Bader's analysis of the density", "program": "our DFT code", "known_error": "In our tests on over 100 crystals, our DFT code's and VASP's mean charges of an element differed by 0.01 e in the median, and by about 0.3 e at most, in perchlorates, where our DFT code's match a calculation with all the electrons."}, "notes": ["Sites are numbered by element in the order of the structure's list, and are given only where an element's atoms differ by 0.05 e or more.", "A Bader charge is not an oxidation state: in a salt it's usually smaller, and in an alloy it also counts how the atoms share the space.", "Our own script averages the atoms' charges, and gives any maximum of the density on a bond between two like atoms of a non-metal or metalloid to those atoms.", "Electrons between the atoms, as in an electride, count as an atom's unless the density has a maximum there.", "The values leave out spin–orbit coupling.", "The remaining notes are on the crystal's structure and ground state.", "The magnetic orders were compared without spin–orbit coupling, which is strong on Pt, and can change which is lowest.", "r²SCAN+U can choose the wrong magnetic order, or give one to a crystal that really has none."], "caution": "The crystal's structure or ground state is in some doubt; see the notes after the results.", "structure": {"cell": {"a": 5.523, "c": 6.797}, "sites": [["Sr", "1a", 0, 0, 0], ["Sr", "2d", "1/3", "2/3", 0.3313], ["Fe", "2d", "1/3", "2/3", 0.8394], ["Pt", "1b", 0, 0, 0.5], ["O", "3e", 0.5, 0, 0], ["O", "6i", 0.1675, 0.8325, 0.6679]], "relaxed_in": "r²SCAN+U (U = 2.5 eV on Fe)", "starting_structure": "a calculated one from the Alexandria database"}, "values": {"mean_charges_e": {"Sr": 1.64, "Fe": 1.96, "Pt": 1.8, "O": -1.18}, "charges_of_unlike_sites_e": {"O1": -1.22, "O2": -1.16}, "mean_basin_volumes_Å3": {"Sr": 15.6, "Fe": 6.9, "Pt": 11.1, "O": 12.0}}, "ground_state": {"method": "r²SCAN+U", "program": "our DFT code", "energy_above_hull_meV_per_atom": 24, "magnetic_order": "ferromagnetic", "kind_of_order_is_decided_in_this_method": false}, "notes_on_the_results": {"notes": ["The remaining notes are on the crystal's structure and ground state.", "The magnetic order is undecided, since the lowest states are too close to rank with confidence.", "The ground state's Fermi level lies about 0.7 eV below a gap of about 0.6 eV, with 2 holes between them for every 15 atoms.", "The crystal comes out as a metal with its U, which suits insulators: a U favours moments, and an order of charges or orbitals that would open a gap can be missed."]}, "run_times": {"this_property": ["Our DFT code, r²SCAN+U single point with Bader charges (15 atoms, 486 k-points, spin-polarised): 27 s on 16 vCPUs (AMD EPYC)."]}}